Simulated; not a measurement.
{"formula": "Rb2SrYbAs2", "space_group": "P-4m2", "property": "relaxed structure and formation energy", "method": {"name": "r²SCAN+rVV10", "program": "our DFT code"}, "notes": ["A learned potential took the relaxation's first steps, and DFT finished it. No distortion of lower symmetry was looked for, except any that an order of spins or orbitals brings, so the crystal may be unstable against one.", "The hull is built from a list of measured and predicted phases of these elements, in the same method. Most of those were relaxed by a learned potential and then loosely by DFT, which in a few left the potential's cell as it was.", "The formation energy is relative to bcc Rb, fcc Sr (ferromagnetic in r²SCAN+rVV10, unlike the real metal; the moments lower that metal by about 8 meV per Sr atom), fcc Yb and grey As.", "Our list of phases has no other structure of this formula, so none was compared.", "r²SCAN binds trivalent Yb too weakly, by about 0.6 eV for each Yb atom beyond its usual error, and divalent YbCl₂ by 0.4, in our tests against measurement.", "With spin–orbit coupling a gap in r²SCAN+rVV10 is usually too narrow, so it needn't be nearer the real one than the gap without."], "caution": "Some of these results are doubtful; see the notes after them.", "structure": {"cell": {"a": 5.232, "c": 7.964}, "sites": [["Rb", "2g", 0, 0.5, 0.377], ["Sr", "1a", 0, 0, 0], ["Yb", "1b", 0.5, 0.5, 0], ["As", "2g", 0, 0.5, 0.8103]], "relaxed_in": "r²SCAN+rVV10", "before_relaxation": {"source": "a calculated one from the Open Quantum Materials Database", "space_group": "P-4m2", "cell": {"a": 5.29, "c": 8.048}, "sites": [["Rb", "2g", 0, 0.5, 0.3767], ["Sr", "1a", 0, 0, 0], ["Yb", "1b", 0.5, 0.5, 0], ["As", "2g", 0, 0.5, 0.8088]]}}, "values": {"formation_energy_eV_per_atom": -0.964, "energy_above_hull_meV_per_atom": 53, "cohesive_energy_eV_per_atom": 2.96, "band_gap_eV": 0.11, "gap_is_direct": false, "least_direct_gap_eV": 0.12, "density_g_per_cm3": 4.43, "volume_Å3_per_atom": 36.33, "magnetic_order": "none", "formation_energy_with_spin_orbit_eV_per_atom": -0.953, "band_gap_with_spin_orbit_eV": 0.0, "states_at_fermi_level_with_spin_orbit_per_eV_per_atom": null, "dimensions_of_bonding": 3, "is_polar": false, "nearest_neighbours_Å": {"Sr–As": 3.02, "Yb–As": 3.02, "Rb–As": 3.45}, "neighbours": {"Rb": "5 As (1 at 3.45 and 4 at 3.99 Å), 2 Sr at 3.98 Å and 2 Yb at 3.98 Å [1 more As at 4.51 Å]", "Sr": "4 As at 3.02 Å and 4 Yb at 3.70 Å [SrAs₄ tetrahedron, angles 104 to 120°]", "Yb": "4 As at 3.02 Å and 4 Sr at 3.70 Å [YbAs₄ tetrahedron, angles 104 to 120°]", "As": "2 Sr at 3.02 Å, 2 Yb at 3.02 Å and 5 Rb (1 at 3.45 and 4 at 3.99 Å)"}, "lowest_mixture_of_other_formulas": [{"formula": "RbSrAs", "space_group": "Pnma", "share_of_atoms": 0.5, "formation_energy_eV_per_atom": -0.999, "structure_is_from": "OQMD"}, {"formula": "Yb4As3", "space_group": "I-43d", "share_of_atoms": 0.292, "formation_energy_eV_per_atom": -1.538, "structure_is_from": "the Materials Project"}, {"formula": "Rb3As", "space_group": "P6_3/mmc", "share_of_atoms": 0.167, "formation_energy_eV_per_atom": -0.417, "structure_is_from": "the Materials Project"}, {"formula": "Rb", "share_of_atoms": 0.042}], "energy_above_that_mixture_meV_per_atom": 53}, "notes_on_the_results": {"notes": ["The values with spin–orbit coupling rest on a further run, with no atom moved. All the others leave it out. In our tests on six compounds, our DFT code and VASP differed by 0.01 eV per atom on average in the coupling's effect on the formation energy. The states vary steeply with energy near the Fermi level, so their average can be far from the density at that level itself.", "With a gap as narrow as this crystal's, r²SCAN+rVV10 can put the wrong valley lowest, as it does in Ge.", "Through its 4 As, Sr shares edges with 4 Yb, and corners with 4 Sr (Sr–As–Sr 120°). Through its 4 As, Yb shares edges with 4 Sr, and corners with 4 Yb (Yb–As–Yb 120°). That count leaves out Rb.", "No moments survive from a start with parallel spins.", "The band gap is indirect, from a point near k = (0.31, 0.31, 0) to Γ. The least direct gap lies at Γ. r²SCAN puts ytterbium's filled 4f states too high, so the real gap may be much wider than r²SCAN's. Here k is in the reciprocal axes of the conventional cell.", "With spin–orbit coupling any gap is at most 0.03 eV."], "on_the_method": {"known_error": "On compounds with a large volume per atom in our tests, it missed measured formation enthalpies by 0.06 eV per atom and volumes by 1.7% on average. Its competing phases and elements may have used any of our builds. Put on one zero, their energies agreed within 0.13 meV per atom in nine of ten, but about one magnetic run in fifty ended in another state."}}, "run_times": {"relaxation_and_ground_state": ["The learned potential PET-MAD, first guess at the structure, which DFT may not use (6 atoms): 9 s on 4 vCPUs (AMD EPYC).", "Our DFT code, r²SCAN+rVV10 single point, 2 runs (6 atoms, spin-polarised): 11 s (64 k-points, light settings) and 23 s (36 k-points) on 4 vCPUs (AMD EPYC).", "Our DFT code, r²SCAN+rVV10 relaxation, 2 runs (6 atoms, 245 k-points): 10 s (6 steps) and 12 s (4 steps) on 16 vCPUs (Intel Xeon).", "Our DFT code, r²SCAN+rVV10 single point, 3 runs (6 atoms): from 5 s (64 k-points, light settings) to 11 s (64 k-points) on 4 vCPUs, summing to 25 s.", "Our DFT code, r²SCAN+rVV10 single point with band energies, 2 runs (6 atoms, 100 k-points): 7 s (bands at 10 k-points) and 14 s (bands at 77 k-points) on 4 vCPUs (AMD EPYC).", "Our DFT code, r²SCAN+rVV10+SOC single point with band energies (6 atoms, 64 k-points, bands at 12 k-points): 11 s on 16 vCPUs (Intel Xeon).", "Our DFT code, r²SCAN+rVV10+SOC single point with density of states (6 atoms, 108 k-points, 864-point k-mesh for the density of states): 80 s on 16 vCPUs (Intel Xeon).", "Together these used 36 vCPU-minutes."]}}